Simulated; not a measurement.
{"material": "amorphous ZrO₂", "defect": "Ru in place of Zr", "method": "These results are calculated by density functional theory, in the hybrid HSE06 unless a key names another functional. The film is modelled by 6 periodic cells, with no surface, which were chosen from 12 for a low energy and a wide gap. First the learned potential PET-MAD-S 1.6 quenched them from the melt at about 70 K/ps, with springs to keep hot anions from pairing. r²SCAN then aged each by keeping whichever of over 100 local disturbances lowered it, and r²SCAN+rVV10 relaxed it to zero stress. Plain r²SCAN then relaxed its atoms once more. Each site is a random Zr atom of a cell. The film only relaxes about the defect, and isn't melted or annealed with it, so an impurity that was there during growth may be bonded otherwise. Our plane-wave PAW DFT code relaxed each charge at fixed volume and spin, first in r²SCAN (500 eV) from distorted starts and from the neighbouring charges' structures, and then in HSE06 (450 eV) from the best of those, at Γ. Spin–orbit coupling and zero-point motion are left out. Charged cells have Kumagai and Oba's correction, and vertical levels that of Gake et al., both in our own code, with the film's dielectric constants from perturbation theory in r²SCAN, at Γ in one to three of its cells.", "known_error": "In our tests, mostly on vacancies, H and main-group guests in oxides and nitrides, a site's thermodynamic level in HSE06 moved by 0.05 eV in VASP at the same structures (root mean square), by 0.2 in a cell four times as large, and by 0.2 with 60% more starts, which moved a mean of six sites by 0.1. Most hardly moved, and a few by 1 eV or more. Those starts moved HSE06's vertical levels by 0.4 eV, and formation energies in both HSE06 and r²SCAN by 0.2, apart from two sites in Si₃N₄. Where we compared them, HSE06's gaps of such cells lay from about 1.5 eV under measured ones (SiO₂ and AlN) to about 1 over (Nb₂O₅), so whether a level near an edge is in a real film's gap isn't settled.", "check_against_measurements": "In HSE06, eleven vertical levels in amorphous oxides were 0.9 eV from measured absorption, photoemission and detrapping energies (root mean square), which misses our bar of 0.6, though an absorption also has the attraction that these leave out. The error in a change was 1.2 eV, against 2.1 for predicting none. HSE06's thermodynamic levels in two silicate glasses failed against redox potentials in melts: under 80% of pairs were in order, and changes were worse than predicting none. A melt compensates each charge and these cells don't, and the errors follow the defect's charge, by about 1 eV for each unit.", "definitions": "A level is the Fermi level at which two relaxed charges are equal in energy, whatever barrier lies between them. A vertical level keeps the atoms of its first charge, and has no attraction between electron and hole. Each method's edges are its own highest filled and lowest empty levels of the same cell with nothing added. They can be tail states, and they and the film's own traps can lie on the miscoordinated atoms that a fast quench leaves. U is the level at which a charge gains an electron less that at which it loses one. It is given only at sites where every carrier is on or beside the defect, and the spin on the Ru changes in both steps with no bond between anions made or broken, so its mean needn't be the difference of the mean levels. A carrier counts as spread if under about half of it lies in a sphere of 15 atoms' volume. So small a cell can't hold a shallow, hydrogen-like state. A state with no unpaired electron is spin-restricted. Each method has its own state of each charge, which is the lowest that it found, except that one with a spread carrier has to be 0.7 eV lower to count, and one with a carrier trapped elsewhere 0.5 eV. Charges that weren't tried can be lower, as the film itself can trap further carriers. A bond is any contact within 0.45 Å of the covalent radii's sum that no third atom bridges at over 80°. Formation energies have the Fermi level at the method's own valence edge, and exchange atoms with hcp Ru and ω-Zr. They leave out what the glass itself gained, where undoing the defect shows a gain. If the Ru held all the change, its formal valence would be the charge plus 4. An atom's spin or share is that in its Voronoi cell.", "charges_tried": ["+2", "+1", "0", "−1", "−2"], "site": "6 of 6", "place_angstrom": [3.01, 7.53, 6.56], "bonds_of_the_Zr_that_was_there_in_r2scan": "O at 1.99, O at 2.11, O at 2.13, O at 2.14, O at 2.14, O at 2.15 Å", "the_host_cells_atoms_by_number_of_bonds_in_r2scan": {"O": {"2": 3, "3": 46, "4": 23}, "Zr": {"5": 1, "6": 15, "7": 19, "8": 1}}, "structure_before_relaxing_made_from_the_r2scan_host": {"lattice_angstrom": [[10.994, 0.081, 0.074], [0.081, 10.905, 0.126], [0.074, 0.126, 11.398]], "positions_angstrom": {"O1": [4.86, 6.27, 2.72], "O2": [1.33, 9.78, 9.16], "O3": [1.56, 4.63, 2.19], "O4": [8.63, 9.08, 5.44], "O5": [1.15, 8.59, 0.86], "O6": [3.17, 3.55, 7.18], "O7": [1.29, 1.63, 1.76], "O8": [3.25, 0.79, 4.55], "O9": [8.78, 1.88, 11.35], "O10": [1.94, 6.89, 8.3], "O11": [4.23, 0.2, 7.14], "O12": [4.74, 4.0, 4.58], "O13": [1.36, 8.25, 5.72], "O14": [10.68, 7.02, 3.38], "O15": [9.12, 9.49, 0.29], "O16": [6.85, 5.17, 5.95], "O17": [9.93, 2.84, 2.06], "O18": [4.96, 5.86, 8.53], "O19": [7.55, 9.6, 9.31], "O20": [2.74, 5.62, 5.71], "O21": [7.05, 10.8, 6.62], "O22": [7.15, 7.21, 10.56], "O23": [6.08, 8.7, 4.34], "O24": [2.41, 1.27, 8.63], "O25": [8.53, 10.79, 3.04], "O26": [8.61, 3.41, 7.22], "O27": [5.68, 0.13, 3.44], "O28": [7.58, 5.42, 1.07], "O29": [0.25, 1.06, 4.26], "O30": [7.29, 3.99, 10.38], "O31": [9.87, 10.48, 9.27], "O32": [3.7, 9.11, 5.3], "O33": [3.99, 8.4, 8.26], "O34": [10.1, 6.32, 1.08], "O35": [4.88, 6.81, 5.82], "O36": [9.74, 4.17, 11.08], "O37": [2.22, 6.03, 0.09], "O38": [5.79, 3.35, 7.77], "O39": [5.4, 1.76, 5.48], "O40": [8.26, 4.4, 3.23], "O41": [3.13, 10.69, 11.05], "O42": [10.56, 3.95, 4.82], "O43": [4.65, 7.76, 10.76], "O44": [3.84, 3.52, 2.21], "O45": [0.65, 4.57, 8.17], "O46": [1.56, 3.14, 10.99], "O47": [7.77, 1.54, 8.84], "O48": [0.28, 0.12, 0.01], "O49": [0.97, 2.34, 6.91], "O50": [8.19, 2.13, 5.07], "O51": [9.76, 0.25, 6.69], "O52": [10.43, 7.45, 10.1], "O53": [6.68, 10.76, 0.66], "O54": [9.17, 5.47, 8.89], "O55": [4.88, 5.27, 11.4], "O56": [10.93, 6.08, 6.26], "O57": [7.51, 7.74, 2.2], "O58": [3.2, 4.48, 9.71], "O59": [2.13, 3.36, 4.54], "O60": [9.99, 8.19, 7.39], "O61": [2.49, 6.91, 3.2], "O62": [8.65, 6.5, 4.8], "O63": [4.62, 2.54, 10.69], "O64": [10.85, 9.64, 4.29], "O65": [10.77, 2.22, 9.39], "O66": [2.59, 9.57, 2.97], "O67": [6.43, 2.47, 2.07], "O68": [5.2, 10.3, 9.78], "O69": [3.85, 0.82, 1.68], "O70": [1.78, 10.8, 6.7], "O71": [5.13, 8.7, 1.71], "O72": [6.96, 8.06, 7.41], "Zr73": [1.81, 3.17, 8.94], "Zr74": [4.86, 4.76, 6.45], "Zr75": [8.81, 6.31, 2.68], "Zr76": [0.59, 2.77, 3.28], "Zr77": [10.78, 2.15, 0.3], "Zr78": [8.27, 11.0, 10.63], "Zr79": [2.06, 10.68, 1.35], "Zr80": [8.59, 9.63, 7.56], "Zr81": [4.85, 0.69, 11.36], "Zr82": [5.99, 8.37, 9.26], "Zr83": [1.09, 4.3, 6.12], "Zr84": [8.92, 3.3, 9.26], "Zr85": [1.01, 6.73, 1.73], "Zr86": [5.31, 10.55, 5.5], "Zr87": [2.97, 1.64, 6.38], "Zr88": [1.74, 10.13, 4.79], "Zr89": [10.83, 6.56, 8.28], "Zr90": [9.38, 0.24, 4.6], "Zr91": [4.16, 8.17, 3.35], "Zr92": [8.58, 4.17, 5.24], "Zr93": [4.9, 2.08, 3.3], "Zr94": [6.91, 7.29, 5.61], "Zr95": [7.09, 1.93, 6.89], "Zr96": [8.93, 6.11, 10.81], "Zr97": [6.99, 9.75, 2.47], "Zr98": [0.28, 0.51, 7.99], "Zr99": [10.95, 9.33, 10.79], "Zr100": [10.35, 7.87, 5.25], "Zr101": [8.01, 3.36, 1.32], "Zr102": [3.33, 10.3, 8.94], "Zr103": [2.94, 4.11, 0.49], "Zr104": [3.26, 4.99, 3.58], "Zr105": [5.44, 4.09, 9.67], "Zr106": [3.37, 6.56, 9.74], "Zr107": [5.81, 6.78, 0.9], "Ru108": [3.01, 7.53, 6.56]}}, "gap_in_hse06_ev": 5.24, "gap_in_r2scan_ev": 4.07, "levels": [{"charges": "+2/+1", "above_valence_edge_in_hse06_ev": 0.92, "below_conduction_edge_in_hse06_ev": 4.32, "above_valence_edge_in_r2scan_ev": 0.46}, {"charges": "+1/0", "above_valence_edge_in_hse06_ev": 1.58, "below_conduction_edge_in_hse06_ev": 3.66, "above_valence_edge_in_r2scan_ev": 1.15}, {"charges": "0/−1", "above_valence_edge_in_hse06_ev": 2.59, "below_conduction_edge_in_hse06_ev": 2.65, "above_valence_edge_in_r2scan_ev": 1.99}, {"charges": "−1/−2", "above_valence_edge_in_hse06_ev": 3.35, "below_conduction_edge_in_hse06_ev": 1.89, "above_valence_edge_in_r2scan_ev": 2.68}], "vertical_levels": [{"from_charge": "+2", "to_charge": "+1", "above_valence_edge_in_hse06_ev": 1.7, "below_conduction_edge_in_hse06_ev": 3.54}, {"from_charge": "+1", "to_charge": "+2", "above_valence_edge_in_hse06_ev": -0.01, "below_conduction_edge_in_hse06_ev": 5.25, "notes_on_hse06": ["Here it lies within the valence band."]}, {"from_charge": "+1", "to_charge": "0", "above_valence_edge_in_hse06_ev": 2.37, "below_conduction_edge_in_hse06_ev": 2.87}, {"from_charge": "0", "to_charge": "+1", "above_valence_edge_in_hse06_ev": 0.78, "below_conduction_edge_in_hse06_ev": 4.46}, {"from_charge": "0", "to_charge": "−1", "above_valence_edge_in_hse06_ev": 3.45, "below_conduction_edge_in_hse06_ev": 1.79}, {"from_charge": "−1", "to_charge": "0", "above_valence_edge_in_hse06_ev": 1.75, "below_conduction_edge_in_hse06_ev": 3.49}, {"from_charge": "−1", "to_charge": "−2", "above_valence_edge_in_hse06_ev": 4.5, "below_conduction_edge_in_hse06_ev": 0.74}, {"from_charge": "−2", "to_charge": "−1", "above_valence_edge_in_hse06_ev": 2.08, "below_conduction_edge_in_hse06_ev": 3.16}], "u_by_charge_in_hse06_ev": {"+1": 0.66, "0": 1.01, "−1": 0.75}, "states_in_hse06": [{"charge": "+2", "unpaired_electrons": 2, "carriers": "on or beside the defect", "lowest_of_the_charges_tried_at_fermi_levels": "below 0.92 eV", "formation_energy_in_r2scan_ev": 7.3, "correction_included_in_hse06_ev": 0.22, "bonds_of_the_added_Ru": "O at 1.76, O at 1.88, O at 1.91, O at 1.93, O at 2.02, O at 2.07 Å", "atoms_with_most_spin": [{"atom": "Ru108", "spin": 1.31}, {"atom": "O13", "spin": 0.17, "from_the_added_atom_angstrom": 1.8, "bonds": "Ru at 1.76, Zr at 2.36, Zr at 2.43 Å"}, {"atom": "O10", "spin": 0.12, "from_the_added_atom_angstrom": 1.9, "bonds": "Ru at 1.91, Zr at 2.15, Zr at 2.33 Å"}], "other_minima": [{"uncorrected_energy_over_this_in_hse06_ev": 0.1, "unpaired_electrons": 0}, {"uncorrected_energy_over_this_in_hse06_ev": 0.16, "unpaired_electrons": 4, "carriers": "some trapped elsewhere in the film"}], "unpaired_electrons_tried_in_either_method": [0, 2, 4], "starts": {"HSE06": 3, "r²SCAN": 17}, "largest_force_ev_per_angstrom": 0.016, "relaxed_positions_of_atoms_that_moved_over_0.15_angstrom": {"O4": [8.5, 8.81, 5.55], "O10": [2.14, 6.79, 8.11], "O13": [1.56, 8.1, 5.92], "O20": [2.75, 5.77, 5.69], "O25": [8.55, 10.61, 3.24], "O33": [3.94, 8.42, 8.1], "O35": [4.78, 6.89, 6.14], "O63": [4.74, 2.43, 10.68], "O64": [10.88, 9.63, 4.68], "Zr90": [9.48, 0.41, 4.62]}}, {"charge": "+1", "unpaired_electrons": 3, "carriers": "on or beside the defect", "lowest_of_the_charges_tried_at_fermi_levels": "above 0.92 eV and below 1.58 eV", "formation_energy_in_r2scan_ev": 7.76, "correction_included_in_hse06_ev": 0.04, "bonds_of_the_added_Ru": "O at 1.85, O at 1.96, O at 1.98, O at 1.99, O at 2.04, O at 2.04 Å", "atoms_with_most_spin": [{"atom": "Ru108", "spin": 2.04}, {"atom": "O13", "spin": 0.3, "from_the_added_atom_angstrom": 1.9, "bonds": "Ru at 1.85, Zr at 2.23, Zr at 2.32 Å"}, {"atom": "O35", "spin": 0.14, "from_the_added_atom_angstrom": 2.0, "bonds": "Ru at 1.98, Zr at 2.09, Zr at 2.18 Å"}, {"atom": "O10", "spin": 0.13, "from_the_added_atom_angstrom": 2.0, "bonds": "Ru at 1.96, Zr at 2.12, Zr at 2.26 Å"}], "other_minima": [{"uncorrected_energy_over_this_in_hse06_ev": 0.04, "unpaired_electrons": 1}], "unpaired_electrons_tried_in_either_method": [1, 3], "starts": {"HSE06": 2, "r²SCAN": 13}, "largest_force_ev_per_angstrom": 0.01, "relaxed_positions_of_atoms_that_moved_over_0.15_angstrom": {"O4": [8.51, 8.85, 5.54], "O10": [2.1, 6.72, 8.09], "O13": [1.43, 8.19, 5.99], "O20": [2.7, 5.78, 5.6], "O25": [8.53, 10.64, 3.19], "O32": [3.66, 8.97, 5.31], "O35": [4.86, 6.83, 6.15], "O64": [10.86, 9.62, 4.59], "Zr90": [9.46, 0.37, 4.62]}}, {"charge": "0", "unpaired_electrons": 2, "carriers": "on or beside the defect", "lowest_of_the_charges_tried_at_fermi_levels": "above 1.58 eV and below 2.59 eV", "formation_energy_in_r2scan_ev": 8.91, "bonds_of_the_added_Ru": "O at 1.92, O at 2.01, O at 2.02, O at 2.06, O at 2.08, O at 2.08 Å", "atoms_with_most_spin": [{"atom": "Ru108", "spin": 1.45}, {"atom": "O13", "spin": 0.15, "from_the_added_atom_angstrom": 1.9, "bonds": "Ru at 1.92, Zr at 2.14, Zr at 2.22 Å"}], "other_minima": [{"uncorrected_energy_over_this_in_hse06_ev": 0.31, "unpaired_electrons": 0}, {"uncorrected_energy_over_this_in_hse06_ev": 0.5, "unpaired_electrons": 4}], "unpaired_electrons_tried_in_either_method": [0, 2, 4], "starts": {"HSE06": 3, "r²SCAN": 15}, "largest_force_ev_per_angstrom": 0.025, "relaxed_positions_of_atoms_that_moved_over_0.15_angstrom": {"O10": [2.04, 6.79, 8.15], "O13": [1.42, 8.23, 5.89], "O20": [2.75, 5.71, 5.59], "O35": [4.89, 6.81, 6.09], "O64": [10.88, 9.62, 4.45]}}, {"charge": "−1", "unpaired_electrons": 1, "carriers": "on or beside the defect", "lowest_of_the_charges_tried_at_fermi_levels": "above 2.59 eV and below 3.35 eV", "formation_energy_in_r2scan_ev": 10.9, "correction_included_in_hse06_ev": 0.1, "bonds_of_the_added_Ru": "O at 1.98, O at 2.06, O at 2.08, O at 2.12, O at 2.13, O at 2.18 Å", "atoms_with_most_spin": [{"atom": "Ru108", "spin": 0.79}], "other_minima": [{"uncorrected_energy_over_this_in_hse06_ev": 0.06, "unpaired_electrons": 3}, {"uncorrected_energy_over_this_in_hse06_ev": 0.23, "unpaired_electrons": 3}, {"uncorrected_energy_over_this_in_hse06_ev": 0.68, "unpaired_electrons": 5}], "unpaired_electrons_tried_in_either_method": [1, 3, 5], "starts": {"HSE06": 4, "r²SCAN": 17}, "largest_force_ev_per_angstrom": 0.029, "relaxed_positions_of_atoms_that_moved_over_0.15_angstrom": {"O18": [5.09, 5.86, 8.66], "O20": [2.71, 5.68, 5.5], "O35": [4.92, 6.8, 6.09]}}, {"charge": "−2", "unpaired_electrons": 2, "carriers": "on or beside the defect", "lowest_of_the_charges_tried_at_fermi_levels": "above 3.35 eV", "formation_energy_in_r2scan_ev": 13.58, "correction_included_in_hse06_ev": 0.32, "bonds_of_the_added_Ru": "O at 1.93, O at 1.99, O at 2.07, O at 2.11 Å", "atoms_with_most_spin": [{"atom": "Ru108", "spin": 1.72}, {"atom": "O13", "spin": 0.1, "from_the_added_atom_angstrom": 1.9, "bonds": "Ru at 1.93, Zr at 2.07, Zr at 2.10 Å"}], "other_minima": [{"uncorrected_energy_over_this_in_hse06_ev": 0.28, "unpaired_electrons": 0}, {"uncorrected_energy_over_this_in_hse06_ev": 0.32, "unpaired_electrons": 4}], "unpaired_electrons_tried_in_either_method": [0, 2, 4], "starts": {"HSE06": 3, "r²SCAN": 14}, "largest_force_ev_per_angstrom": 0.032, "relaxed_positions_of_atoms_that_moved_over_0.15_angstrom": {"O1": [4.81, 6.12, 2.65], "O10": [1.87, 7.14, 8.54], "O20": [2.8, 5.47, 5.55], "O30": [7.28, 4.1, 10.24], "O33": [4.13, 8.3, 8.41], "O35": [4.97, 6.72, 5.34], "O45": [0.83, 4.69, 8.16], "O63": [4.69, 2.46, 10.58], "O71": [5.1, 8.57, 1.88], "Zr74": [4.79, 4.86, 6.36], "Zr91": [4.16, 8.0, 3.56], "Ru108": [2.78, 8.17, 6.95]}}]}